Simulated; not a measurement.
{"formula": "CsSmGeSe4", "space_group": "P2_12_12_1", "property": "relaxed structure and ground state", "method": {"name": "revPBE+D3", "program": "our DFT code", "in_general": "The crystal is relaxed with density functional theory in our DFT code, a plane-wave PAW code, using revPBE+D3, with spin. That is revPBE, a GGA functional, with the D3(BJ) correction for dispersion forces. DFT starts from a learned potential's guess (PET-MAD or PET-OMat) where that lies near the starting structure, and from the starting structure too where the guess goes far. A few collinear magnetic orders are tried wherever a moment survives, and the relaxation keeps the starting symmetry unless such an order lowers it. All this is at 0 K, for perfectly ordered crystals, without zero-point energy, spin–orbit coupling or a Hubbard U.", "caveats": ["Sm's empty 4f level may really lie below the conduction band, and narrow the gap.", "Holding 4f in the core can leave false steps in formation energy against La and Lu, which keep it in the valence. We haven't measured them in revPBE+D3. A frozen 4f shell overstates the lanthanides' contraction. In our r²SCAN tests against measured cells, insulators' volumes were typically 2% too large with Pr or Nd and 1 to 2% too small with Dy to Tm, against 0.5% too large with Y, La or Lu.", "Our PAW files hold the 4f electrons of Sm in the core, as those of a trivalent ion, so its 4f moments and levels are left out unless a method treats that shell by name."]}, "notes": ["Sm is calculated as trivalent, with its 4f electrons held in the core, so their moment and levels are left out. Its PAW file is pslibrary's, regenerated by Quantum ESPRESSO 7.5's atomic code with an added f projector that was set by agreement with VASP."], "values": {"volume_Å3_per_atom": 30.7, "density_g_per_cm3": 5.19, "formation_energy_eV_per_atom": -1.16, "band_gap_eV": 1.61, "least_direct_gap_eV": 1.68, "magnetic_order_without_4f_moments": "none"}, "structure": {"cell": {"a": 6.667, "b": 7.026, "c": 18.352}, "sites": [["Cs", "4a", 0.0137, 0.0102, 0.0299], ["Sm", "4a", 0.2063, 0.515, 0.7269], ["Ge", "4a", 0.2117, 0.0197, 0.3353], ["Se", "4a", 0.0485, 0.7342, 0.8561], ["Se", "4a", 0.0669, 0.5182, 0.087], ["Se", "4a", 0.093, 0.2608, 0.8502], ["Se", "4a", 0.104, 0.0812, 0.2148]], "relaxed_in": "revPBE+D3", "starting_structure": "a measured one from the Crystallography Open Database", "before_relaxation": {"space_group": "P2_12_12_1", "cell": {"a": 6.707, "b": 7.067, "c": 18.334}, "sites": [["Cs", "4a", 0.007, 0.0073, 0.0307], ["Sm", "4a", 0.2068, 0.5184, 0.7265], ["Ge", "4a", 0.2108, 0.0177, 0.3356], ["Se", "4a", 0.0556, 0.7395, 0.8564], ["Se", "4a", 0.0641, 0.5145, 0.0879], ["Se", "4a", 0.0958, 0.2576, 0.8492], ["Se", "4a", 0.1034, 0.0794, 0.2161]]}}, "measured": ["Measured at 298 K: a = 6.707 Å, b = 7.067 Å and c = 18.334 Å (Martin and Dorhout, Inorganic Chemistry, 2003; COD 4310304). The relaxed volume is 1.1% smaller. In the measured cell, the relaxed fractional coordinates put every atom within 0.07 Å of its measured place."], "notes_on_the_results": {"notes": ["Relaxed CsSmGeSe₄: space group P2_12_12_1, 28 atoms in the primitive cell, 30.70 Å³ per atom, 5.19 g/cm³", "Neighbours: Cs has 10 Se at 3.48 to 4.48 Å and 1 Ge at 4.02 Å [1 more Se at 4.73 Å]. Sm has 7 Se at 2.94 to 3.11 Å. Ge has 4 Se at 2.34 to 2.39 Å [GeSe₄ tetrahedron, angles 102 to 116°]. Se1 has 1 Ge at 2.39 Å, 2 Sm at 3.02 Å and 3 Cs (1 at 3.74, 1 at 4.12 and 1 at 4.48 Å). Se2 has 1 Ge at 2.34 Å, 1 Sm at 2.99 Å and 4 Cs (3 at 3.63 to 3.74 and 1 at 4.27 Å). Se3 has 1 Ge at 2.38 Å, 2 Sm at 2.98 and 2.99 Å and 2 Cs at 3.78 and 3.91 Å. Se4 has 1 Ge at 2.37 Å, 2 Sm at 2.94 and 3.11 Å and 1 Cs at 3.48 Å. The shortest Sm–Ge distance is 3.50 Å.", "DFT ends in this structure both from the starting structure and from a learned potential's guess.", "Formation energy: −1.160 eV per atom, from bcc Cs (space group Im-3m), rhombohedral Sm (space group R-3m), Ge (space group Fd-3m) and trigonal Se (space group P3_121).", "Holding 4f in the core can leave false steps in formation energy against La and Lu, which keep it in the valence. We haven't measured them in revPBE+D3. A frozen 4f shell overstates the lanthanides' contraction. In our r²SCAN tests against measured cells, insulators' volumes were typically 2% too large with Pr or Nd and 1 to 2% too small with Dy to Tm, against 0.5% too large with Y, La or Lu. Sm's empty 4f level may really lie below the conduction band, and narrow the gap.", "Magnetism: no moments survive from a start with parallel spins. Sm's 4f moment is left out, since its 4f electrons are held in the core.", "Band gap (revPBE+D3): 1.61 eV, indirect, from Γ to the zone-boundary point k = (0.5, 0, 0). The least direct gap is 1.68 eV, at Γ. Here k is in the reciprocal axes of the conventional cell."]}, "run_times": {"this_calculation": ["The learned potential PET-OMat, first guess at the structure, which DFT may not use (28 atoms): 8 s on 4 vCPUs (AMD EPYC).", "Our DFT code, revPBE+D3 single point, 3 runs (28 atoms): from 79 s (12 k-points, spin-polarised) to 4.3 min (50 k-points) on 4 vCPUs, summing to 7.4 min.", "Our DFT code, revPBE+D3 relaxation (28 atoms, 12 k-points, 11 steps): 93 s on 16 vCPUs (AMD EPYC).", "Our DFT code, revPBE+D3 relaxation (28 atoms, 8 k-points, 4 steps): 79 s on 4 vCPUs (AMD EPYC).", "Our DFT code, revPBE+D3 single point with band energies, 2 runs (28 atoms, 12 k-points): 57 s (bands at 16 k-points) and 1.9 min (bands at 34 k-points) on 16 vCPUs (Intel Xeon).", "s-dftd3, D3 dispersion energies at several volumes (28 atoms): 1 s on 4 vCPUs (AMD EPYC).", "Together these used 1.8 vCPU-hours."]}}